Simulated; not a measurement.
{"formula": "BaIrIn3", "space_group": "I4mm", "property": "plasma frequency and Fermi velocity", "method": {"name": "r²SCAN", "program": "The DFT code and BoltzTraP2 26.3.1", "known_error": "In our tests on 28 metals, its plasma frequencies missed the measured ones by 13% in the median and were mostly too high, most of all in the magnets Fe and FeSn, at 1.7 and 2.6 times the measured."}, "notes": ["BoltzTraP2 interpolated the bands from 387 irreducible k-points. The sums over the Fermi surface are at 300 K, without spin–orbit coupling. The plasma frequency is Drude's, unscreened. All electrons are taken to have one mean free path λ, which isn't calculated. Correlations that make electrons heavier are left out."], "structure": {"cell": {"a": 4.834, "c": 11.499}, "sites": [["Ba", "2a", 0, 0, 0], ["Ir", "2a", 0, 0, 0.3673], ["In", "2a", 0, 0, 0.5948], ["In", "4b", 0, 0.5, 0.263]], "relaxed_in": "r²SCAN", "starting_structure": "a calculated one from the Open Quantum Materials Database"}, "values": {"plasma_frequency_eV": 4.49, "rms_fermi_velocity_1e5_m_per_s": 5.76, "resistivity_times_mean_free_path_1e-16_ohm_m2": 15.1, "lowest_plasma_frequency_eV": 3.9, "highest_plasma_frequency_eV": 4.77, "resistivity_times_mean_free_path_along_best_axis_1e-16_ohm_m2": 13.1, "resistivity_times_mean_free_path_along_worst_axis_1e-16_ohm_m2": 21.3}, "ground_state": {"method": "r²SCAN", "program": "dft", "energy_above_hull_meV_per_atom": 55, "magnetic_order": "none"}, "notes_on_the_results": {"notes": ["The plasma frequency is 4.77 eV in the ab plane and 3.90 along c, with a root mean square of 4.49. On their own k-mesh, these sums have 0.63 states per eV and atom at the Fermi level.", "The resistivity times λ is 13.1 × 10⁻¹⁶ Ω m² in the ab plane and 21.3 along c, with a harmonic mean of 15.1.", "The remaining notes are on the crystal's structure and ground state.", "Another structure of this formula, one from Alexandria in space group Pnma, lies 32 meV per atom below the crystal."]}, "run_times": {"this_property": ["r²SCAN single point with band energies, 2 runs (5 atoms, 400 k-points): 26 s (bands at 65 k-points) and 38 s (bands at 153 k-points) on 4 vCPUs (Intel Xeon).", "r²SCAN single point with band energies, 3 runs (5 atoms, 400 k-points): from 10 s (bands at 387 k-points) to 41 s (bands at 320 k-points) on 16 vCPUs (Intel Xeon), summing to 72 s.", "BoltzTraP2, band interpolation and Boltzmann transport, 3 runs (5 atoms, 5 bands): from 7 s (65 irreducible k-points) to 9 s (387 irreducible k-points) on 4 vCPUs (Intel Xeon), summing to 23 s.", "Together these used 25 vCPU-minutes."]}}